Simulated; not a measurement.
{"formula": "SrIrCu", "space_group": "Imma", "property": "magnetic ground state among collinear orders", "method": {"name": "r²SCAN", "program": "dft", "known_error": "On metals with no moment on V to Ni or in an f shell in our tests, it told rightly whether a magnet has a net moment or is an antiferromagnet in 4 of 7, gave moments to 7 of 18 that have no magnetic order, and made weak magnets' moments several times too large. Its competing phases and elements may have used any of our builds. Put on one zero, their energies agreed within 0.13 meV per atom in nine of ten, but about one magnetic run in fifty ended in another state."}, "notes": ["The moments are spins alone, and a site's is that within a sphere whose radius is about 0.4 of its atom's shortest bond.", "The values with spin–orbit coupling rest on a further run, with no atom moved and the spins started along c. All the others leave it out.", "The polarisation is averaged over about 0.1 eV.", "The magnetic orders were compared without spin–orbit coupling, which is strong on Ir, and can change which is lowest."], "caution": "Some of these results are doubtful; see the notes after them.", "structure": {"cell": {"a": 5.354, "b": 5.456, "c": 7.651}, "sites": [["Sr", "4e", 0, 0.25, 0.6193], ["Ir", "4c", 0.25, 0.25, 0.25], ["Cu", "4a", 0, 0, 0]], "relaxed_in": "r²SCAN", "starting_structure": "a calculated one from the Alexandria database"}, "values": {"magnetic_order": "ferromagnetic", "kind_of_order_is_decided_in_this_method": true, "net_moment_μB_per_formula_unit": 0.34, "magnetisation_T": 0.071, "site_moments_μB": {"Ir": 0.34}, "spin_polarisation_at_fermi_level_percent": 18, "with_spin_orbit": {"sizes_of_spin_moments_μB": {"Ir": 0.25}, "net_spin_moment_μB_per_formula_unit": 0.27}, "without_it_on_the_same_k_points": {"sizes_of_spin_moments_μB": {"Ir": 0.35}, "net_spin_moment_μB_per_formula_unit": 0.36}, "list_of_orders": [{"order": "parallel spins", "energy_meV_per_magnetic_atom": 0}, {"order": "spins opposed in half of the Ir–Ir pairs at 4.70 Å", "energy_meV_per_magnetic_atom": 3.9}, {"order": "spins opposed in all of the Ir–Ir pairs at 4.70 Å", "energy_meV_per_magnetic_atom": 8.1}, {"order": "no moments", "energy_meV_per_magnetic_atom": 13.9}]}, "ground_state": {"method": "r²SCAN", "program": "dft", "energy_above_hull_meV_per_atom": 54}, "notes_on_the_results": {"notes": ["By their coarse meshes of k-points, the list's energies can be several meV off.", "DFT often gives a metal weak moments that the real one lacks, so this one's may not be real.", "This is the lowest state found from nine collinear starts. The list's distances and energies, per Ir, are from rougher runs with fewer k-points, on the structure relaxed from parallel spins. With the two compared states relaxed and with the full k-points, the best other state lies 4.3 meV per Ir higher."]}}